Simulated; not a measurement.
{"formula": "LiZn(CO3)(OH)", "space_group": "Pmn2_1", "property": "point defect", "of": {"defect": "Al on Zn's site"}, "method": {"name": "r²SCAN supercell at one k-point, searched from several starting structures in PBEsol, relaxed in VASP, given its energies by single points in our DFT code, corrected for its size, and set against HSE06's band edges", "program": "VASP 6.6.1 for the supercells' structures, with our DFT code for their energies, our DFT code for the band edges and the permittivity, and pydefect 0.10.1 for the correction", "known_error": "Twenty donors' levels were 0.15 eV from measured ones on average, but the seven deeper than 0.1 eV were 0.4 off and the worst 1.4; formation energies were 0.5 eV off for Schottky and Frenkel pairs, nearly all in halides, and a like calculation of neutral oxygen vacancies was 0.8 eV off. All those tests but the oxygen vacancies' had VASP's energies for the supercells, and not our DFT code's. The cells weren't relaxed again in our DFT code, which would usually change the energies only slightly. A capture's relaxation and emission peak are more sensitive to that."}, "notes": ["Charges from +1 to −1 were calculated, in a supercell of 96 atoms whose images lie 10.6 Å apart. There, at one mean-value k-point, away from Γ, VASP relaxed twelve defect structures with PBEsol, and then, with r²SCAN, the best at each charge that the defect held. A relaxation stops, often at its first step in the second functional, once it is predicted to gain under 4 meV more in the first or 8 meV in the second, and that gain is counted. One that runs out of steps may have up to 50 meV left. The size correction (after Kumagai and Oba) uses a static permittivity of 4.6 to 7.7 by axis.", "The remaining notes are on the crystal's structure and ground state.", "The gap in r²SCAN is typically 20 to 30% too narrow, by our tests."], "caution": "Some of these results are doubtful; see the notes after them.", "structure": {"cell": {"a": 3.305, "b": 5.292, "c": 9.531}, "sites": [["Li", "2a", 0, 0.1668, 0], ["Zn", "2a", 0, 0.4295, 0.338], ["H", "2a", 0, 0.6283, 0.029], ["C", "2a", 0, 0.9413, 0.2715], ["O", "2a", 0, 0.1485, 0.1996], ["O", "2a", 0, 0.5258, 0.9436], ["O", "2a", 0, 0.728, 0.2079], ["O", "2a", 0, 0.9549, 0.4061]], "relaxed_in": "r²SCAN", "starting_structure": "a calculated one from the Open Quantum Materials Database"}, "values": {"host_band_gap_eV": 5.92, "stable_charges": [1, 0], "further_charges_may_be_stable": true, "transition_levels": [{"charges": "+1/0", "above_valence_band_eV": 3.98, "below_conduction_band_eV": 1.94, "kind": "electron localised at the defect"}], "formation_energy_with_fermi_level_at_valence_band_top_eV": {"+1": -1.62, "0": 2.37, "-1": 8.37}, "formation_energy_with_fermi_level_in_mid_gap_eV": 1.34, "growth_for_these_energies": {"favours_the_defect": "most", "chemical_potentials_from_elements_at_0_K_eV": {"Al": -5.87, "Zn": -1.65}, "in_equilibrium_with": ["H₂ gas at 1000 K and 1 bar", "solid Li₂CO₃ from the Materials Project", "solid ZnCO₃ from the Materials Project", "solid Al(OH)₃ from the Materials Project", "solid ZnAl₂O₄ from the Materials Project"]}, "unpaired_electrons": {"+1": 0, "0": 1}, "capture_of_a_carrier": {"charge_before": 0, "captures": "hole", "zero_phonon_line_eV": 3.98, "relaxation_energy_eV": 2.6, "mean_phonon_energy_meV": 102, "huang_rhys_factor": 25.5, "classical_barrier_to_nonradiative_capture_eV": 0.18, "emission_peak_if_radiative_eV": 1.38, "emission_width_at_300_K_eV": 1.24}}, "ground_state": {"method": "r²SCAN", "program": "our DFT code", "energy_above_hull_meV_per_atom": 0, "magnetic_order": "none"}, "notes_on_the_results": {"notes": ["Aligned by the mean electrostatic potential, HSE06's valence-band top lies 0.94 eV below r²SCAN's, and its conduction-band bottom 0.46 eV above r²SCAN's, whose gap is 4.52 eV with the supercell's settings. Unless it is said below, a deep level stays put while those edges move, so its depth changes by that edge's shift.", "The formation energies and levels are from single points in our DFT code with r²SCAN, at the same k-point, on the structures that VASP relaxed: the perfect cell's and the defect's at charges of +1 and −1, and also as the trapped electron distorts it. The elements' energies are our DFT code's too, as the chemical potentials are. The structures, the spins, the orbitals that decide which states count and the relaxation that follows a capture are VASP's. So are r²SCAN's own gap and band edges above, and the energy by which the perfect crystal traps a carrier, which therefore compares only roughly with the energies here.", "At the level (+1/0) the electron is localised on and around one C (one with 3 O neighbours). Its energy is taken from the orbital that it fills, in the distorted cell with that orbital empty, since r²SCAN would spread it out, and moves with the conduction-band bottom from r²SCAN to HSE06. It isn't known whether the defect can turn negative, since no starting structure put a second electron into the first one's distortion.", "At a charge of +1, it has 4 O at 1.78 to 1.84 Å, where Zn had 4 O at 1.95 to 2.01 Å. At a charge of 0 the defect has the localised electron. 42% of its orbital is on one C, with 52% in all on three O nearby. The C's 3 bonds to O, of 1.26 to 1.33 Å, lengthen by between 0.07 and 0.12 Å. The C moves 0.34 Å out of the plane of those three.", "At a charge of −1 it or the atoms near it can rearrange, but the best such structure that was found misses being stable by 0.08 eV where it comes nearest: it has 4 O at 1.82 to 1.96 Å, where Zn had 4 O at 1.95 to 2.01 Å, and lies 0.3 Å off the site, and one O atom has moved 1.6 Å off its site.", "At a charge of 0 the defect can capture a hole from the valence-band top, which frees 3.98 eV. The atoms then move, by 2.5 amu^½ Å in mass-weighted distance, and give 2.60 eV to phonons, so the emission peaks at 1.38 eV. Of that relaxation, 0.42 eV is the correction for the cell's size, mostly for the ions' polarisation beyond it. The motion and its forces are only those within the cell. By the forces that set off that motion, the phonons' mean energy is 102 meV, and so the Huang–Rhys factor is 26. That makes the band 1.21 eV wide at half its height in the cold, and 1.24 eV at 300 K. The two states' parabolas cross 0.18 eV up, which is the classical barrier to capture without light. Any error in HSE06's gap passes into these energies. Stiff modes rule the phonons' mean energy, so the Huang–Rhys factor is a lower bound. The hole is taken from its band's edge, though by this method it first traps itself in this crystal, by 0.85 eV, which would lower the zero-phonon line by as much. In our tests in GaN, this method's emission peaks were 0.15 to 0.9 eV too low.", "By this method an electron also traps itself in the perfect crystal, by 0.53 eV, so no more than the rest of its depth binds it to the defect.", "H₂ and O₂ are taken as no richer than at 1000 K and 1 bar, and all else is at 0 K. With the Fermi level less than 1.62 eV above the valence-band top its energy is below zero, so it would form until it had pushed the Fermi level back.", "Only the nearest neighbours are listed, so longer bonds may be left out. HSE06 often makes so wide a gap too narrow, by a few tenths of an eV or, in the widest, by over 2 eV, so levels may lie further from one edge or both than is given, and one just inside the true gap may be missed. The edges' error also passes into the formation energies of charged states, and of those with a shallow or localised carrier."]}, "run_times": {"this_property": ["Our DFT code, r²SCAN single point (16 atoms, 60 k-points): 9 s on 4 vCPUs (Intel Xeon).", "Our DFT code, HSE06 single point with band energies (16 atoms, 30 k-points, bands at 3 k-points): 36 s on 16 vCPUs (AMD EPYC).", "Our DFT code, r²SCAN single point with band energies (16 atoms, 150 k-points, bands at 4 k-points): 14 s on 4 vCPUs (Intel Xeon).", "Our DFT code, r²SCAN DFPT Γ-point phonons, permittivity and Born charges with their ground state (16 atoms, 60 k-points, further k-points of its own for the field's response): 35 s on 16 vCPUs (AMD EPYC).", "pydefect, finite-size charge corrections, 18 runs: 2 to 4 s each on 4 vCPUs, summing to 43 s.", "Our DFT code, r²SCAN single point, 4 runs (96 atoms, 1 k-point): from 22 s to 33 s (both of those: charged cell) on 4 vCPUs (Intel Xeon), summing to 1.7 min.", "Our DFT code, r²SCAN single point with band energies (16 atoms, 150 k-points, bands at 16 k-points): 19 s on 4 vCPUs (Intel Xeon).", "Its runs, timed or not, include those on the perfect crystal, and any on an element, but not those behind its hull of competing phases."]}}